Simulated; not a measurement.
{"formula": "Nb5Ru6In", "space_group": "P2/m", "property": "Mössbauer parameters", "of": {"nucleus": "99Ru"}, "method": {"name": "r²SCAN", "program": "dft", "known_error": "In our tests its isomer shifts missed 11 measured ones by 0.06 mm/s on average, of a range of 1.9."}, "notes": ["The parameters are for atoms at rest. Velocities are for the γ ray of 89.4 keV. The coupling is eQVzz, for the excited level's tabulated quadrupole moment Q of +231 mb (Stone, IAEA, INDC(NDS)-0833, 2021). A site's number counts its element's sites in the structure's order.", "The isomer shift is against Ru metal, from the density at the nucleus by a straight line that is fitted to the measured shifts of 11 sites. Four of those are complex ions, which we calculated in salts of our own choice. We haven't compared this nucleus's calculated couplings with measured ones.", "Spin–orbit coupling is left out, which can move the gradients at and beside In. In our tests it moved some heavy elements' by next to nothing, and Bi's in Bi₂Se₃ by over half."], "structure": {"cell": {"a": 4.552, "b": 6.178, "c": 6.974, "beta": 103.78}, "sites": [["Nb", "1a", 0, 0, 0], ["Nb", "2m", 0.3169, 0, 0.673], ["Nb", "2n", 0.3212, 0.5, 0.675], ["Ru", "2j", 0.5, 0.2456, 0], ["Ru", "4o", 0.1947, 0.2514, 0.3486], ["In", "1b", 0, 0.5, 0]], "relaxed_in": "r²SCAN", "starting_structure": "a calculated one from the Alexandria database"}, "values": {"sites": {"Ru1": {"isomer_shift_mm_per_s": -0.11, "quadrupole_coupling_mm_per_s": 0.34, "Vzz_1e21_V_per_m2": 4.43, "asymmetry": 0.5, "Vzz_axis": "at 36° to its shortest bond (to Nb)"}, "Ru2": {"isomer_shift_mm_per_s": -0.08, "quadrupole_coupling_mm_per_s": 0.11, "Vzz_1e21_V_per_m2": 1.45, "asymmetry": 0.6, "Vzz_axis": "at 17° to its shortest bond (to Nb)"}}, "mean_isomer_shift_mm_per_s": -0.09}, "ground_state": {"method": "r²SCAN", "program": "dft", "energy_above_hull_meV_per_atom": 64, "magnetic_order": "none"}, "notes_on_the_results": {"notes": ["By Löwdin's projections, Ru1's d orbitals hold 7.39 electrons, and dxy + dx²−y² − (dxz + dyz)/2 − dz² is −0.01, with z along the axis of Vzz; Ru2's d orbitals hold 7.32 electrons, and dxy + dx²−y² − (dxz + dyz)/2 − dz² is −0.01, with z along the axis of Vzz. These counts move charge from anions to cations, so they compare only between sites with like neighbours, and to about 0.03 electron. A positive imbalance makes Vzz more positive, but uneven p orbitals, which aren't counted, often outweigh it."]}, "run_times": {"this_property": ["r²SCAN single point with electric field gradients, 2 runs (12 atoms): 17 s (440 k-points) and 21 s (980 k-points) on 16 vCPUs.", "r²SCAN single point (12 atoms, 440 k-points): 36 s on 16 vCPUs (Intel Xeon).", "Together these used 20 vCPU-minutes."]}}